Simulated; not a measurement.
{"formula": "NiAuTe2", "space_group": "R-3m", "property": "Bader charges", "method": {"name": "r²SCAN+rVV10, with Bader's analysis of the density", "program": "our DFT code", "known_error": "In our tests on over 100 crystals, our DFT code's and VASP's mean charges of an element differed by 0.01 e in the median, and by about 0.3 e at most, in perchlorates, where our DFT code's match a calculation with all the electrons."}, "notes": ["A Bader charge is not an oxidation state: in a salt it's usually smaller, and in an alloy it also counts how the atoms share the space.", "Our own script averages the atoms' charges, and gives any maximum of the density on a bond between two like atoms of a non-metal or metalloid to those atoms.", "Electrons between the atoms, as in an electride, count as an atom's unless the density has a maximum there.", "The values leave out spin–orbit coupling.", "The remaining notes are on the crystal's structure and ground state.", "r²SCAN+rVV10 can give a metal moments that are too large, or that the real one lacks, and can choose the wrong order."], "values": {"mean_charges_e": {"Ni": 0.2, "Au": -0.19, "Te": 0.0}, "mean_basin_volumes_Å3": {"Ni": 12.2, "Au": 31.0, "Te": 27.7}}, "structure": {"cell": {"a": 3.788, "c": 23.794}, "sites": [["Ni", "3a", 0, 0, 0], ["Au", "3b", 0, 0, 0.5], ["Te", "6c", 0, 0, 0.3915]], "relaxed_in": "r²SCAN+rVV10", "starting_structure": "a calculated one from the Alexandria database"}, "ground_state": {"method": "r²SCAN+rVV10", "program": "our DFT code", "energy_above_hull_meV_per_atom": 123, "magnetic_order": "antiferromagnetic"}, "run_times": {"this_property": ["Our DFT code, r²SCAN+rVV10 single point with Bader charges (8 atoms, 578 k-points, spin-polarised): 38 s on 16 vCPUs (AMD EPYC)."]}}